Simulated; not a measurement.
{"material": "amorphous Ge₁₆As₁₁Se₇₃", "family": "selector and phase-change alloys", "design": {"base": "Se", "second": "As", "second_percent": 11, "third": "Ge", "third_percent": 16, "fourth": null, "fourth_percent": 0}, "nominal_atomic_percent": {"As": 11.0, "Ge": 16.0, "Se": 73.0}, "method": "One cell of this glass, which learned potentials quenched from the melt and DFT then relaxed. One cell's values scatter about the glass's. The melts were cooled under a load, which was chosen to bring six trial glasses near their measured densities. So fast a quench leaves more disorder than a real glass has, and the composition may really crystallise or unmix. VASP then calculated the cells in r²SCAN+rVV10 at one k-point, without spin. A cell counts as relaxed if no force is over 0.15 eV/Å. A learned potential proposes how the ions follow a strain or a field, and directions in which it slides are pinned. That can leave one cell's modulus a fifth too high. The moduli are Voigt's averages, an upper bound. Neighbours are counted within 0.4 Å of the sum of their covalent radii but not across four-membered rings, and their means are over the atoms. The mean bond length averages each kind of bond's median. The formation energy is from the elements' crystals and molecules, whose runs had their own cutoff and k-meshes, with no correction. The electrons' responses are plain r²SCAN's. The spectrum is of independent electrons on a finer mesh, with the empty bands raised by HSE06's shift. Tauc's line is fitted where α is 100,000 to 400,000 per cm. The index is at 1550 nm, from that spectrum alone. The index leaves out the defects' absorption, below the Tauc gap or under 0.25 eV in r²SCAN. A nearly gapless cell's index can be a fifth from the others'.", "check_against_measurements": {"summary": "Against measurements on chalcogenide films and glasses, this method's mean error, and its root-mean-square error in a change, were: density 3% low and 4% (32 cases, and 1 with no value); Young's modulus 14% low and 20% (32 cases); index 7% high and 11% (18 cases); dielectric constant κ 4% high and 24% (8 cases, and 2 with no value); Tauc gap 22% low and 29% (27 cases). Over amorphous materials of all sorts, they were 1% high and 2% for 50 bond lengths, and 1% high and 13% for 53 coordination numbers. Between like materials the Tauc gap did no better than predicting no change. There were too few cases to judge dielectric constant κ. No formation energy or thermal conductivity was compared.", "properties": {"density": {"bar": "met", "least_change_taken_as_resolved": "10%"}, "Young's modulus": {"bar": "missed, with an error in a change of 20%, against a bar of 13% and 44% for predicting no change", "least_change_taken_as_resolved": "22%"}, "refractive index": {"bar": "missed, with an error in a change of 11%, against a bar of 3.5% and 22% for predicting no change", "least_change_taken_as_resolved": "13%"}, "mean bond length": {"bar": "missed, with an error in a change of 2.7% among films, against a bar of 2% and 22% for predicting no change", "least_change_taken_as_resolved": "4%"}, "mean coordination number": {"bar": "missed, with an error in a change of 13% (15% among films), against a bar of 10% and 69% for predicting no change", "least_change_taken_as_resolved": "17%"}}, "failed": {"Tauc gap, between like materials": "an error in a change of 29%, against a bar of 9% and 24% for predicting no change"}}, "atoms_in_the_cell": {"As": 12, "Ge": 16, "Se": 74}, "density_g_per_cm3": 4.319, "youngs_modulus_gpa": 16.234, "mean_coordination": 2.431, "mean_bond_length_angstrom": 2.389, "formation_energy_ev_per_atom": -0.097, "static_dielectric_constant": 8.675, "refractive_index": 2.592, "tauc_gap_ev": 1.703, "bulk_modulus_gpa": 12.786, "shear_modulus_gpa": 6.3, "electronic_dielectric_constant": 6.673, "hse06_gap_between_levels_at_gamma_ev": 1.853, "failures": [], "structure_from_the_learned_potential": {"cubic_cell_side_angstrom": 14.502, "positions_angstrom": {"As": [[3.445, 8.737, 6.536], [8.546, 1.234, 3.041], [6.179, 7.55, 3.813], [13.09, 2.879, 8.16], [13.207, 13.749, 3.838], [3.933, 0.795, 7.94], [2.285, 7.653, 0.623], [0.418, 2.9, 4.839], [7.753, 4.296, 4.001], [9.002, 12.253, 3.889], [8.157, 9.03, 0.119], [10.574, 6.496, 0.078]], "Ge": [[11.756, 10.558, 3.826], [3.966, 14.062, 0.426], [10.436, 0.652, 0.044], [9.918, 7.41, 4.602], [0.482, 6.28, 5.965], [1.009, 4.629, 13.203], [13.518, 8.339, 9.16], [2.605, 12.867, 10.717], [0.882, 0.632, 9.543], [6.857, 1.655, 6.115], [10.232, 13.405, 11.494], [10.674, 8.599, 8.163], [12.209, 3.902, 14.242], [3.867, 11.77, 7.381], [0.766, 8.099, 12.416], [9.022, 11.948, 9.024]], "Se": [[8.027, 12.608, 11.069], [5.321, 3.255, 0.446], [2.41, 4.058, 4.155], [1.895, 10.495, 7.124], [10.367, 11.228, 5.624], [11.518, 8.546, 13.779], [3.133, 4.009, 12.301], [1.465, 5.346, 0.917], [0.616, 8.22, 4.532], [0.87, 0.044, 3.038], [11.147, 12.953, 9.325], [3.795, 13.752, 6.081], [3.486, 6.464, 9.478], [9.943, 14.393, 4.436], [11.941, 1.472, 6.518], [2.516, 0.664, 11.279], [10.412, 11.431, 2.102], [0.145, 6.427, 8.331], [14.181, 6.075, 11.878], [5.246, 10.797, 1.024], [9.51, 9.087, 12.628], [0.725, 12.771, 9.264], [1.733, 1.829, 7.708], [6.352, 7.721, 13.648], [6.401, 0.636, 4.017], [7.135, 11.14, 14.124], [6.526, 5.823, 5.406], [1.874, 12.983, 14.391], [2.7, 11.552, 12.732], [12.625, 9.806, 7.512], [10.145, 6.708, 6.849], [7.674, 12.667, 7.188], [7.987, 3.425, 10.324], [0.329, 9.637, 10.673], [13.962, 11.462, 3.968], [3.486, 1.812, 1.046], [2.824, 4.254, 10.002], [11.068, 3.933, 8.923], [8.61, 9.661, 8.56], [7.15, 6.625, 10.462], [13.263, 1.46, 10.094], [5.358, 10.204, 6.4], [6.648, 1.216, 13.062], [14.485, 2.176, 2.593], [6.749, 6.287, 1.811], [5.074, 12.812, 2.179], [11.223, 12.085, 13.244], [9.879, 5.327, 3.466], [13.308, 14.051, 6.264], [7.089, 0.248, 8.052], [0.263, 8.893, 0.096], [6.453, 8.647, 11.465], [4.594, 5.352, 1.523], [3.068, 7.739, 12.855], [2.603, 5.216, 6.178], [6.105, 2.266, 10.915], [2.916, 8.445, 4.173], [8.659, 3.154, 5.957], [8.406, 14.29, 1.052], [10.967, 2.569, 1.284], [11.485, 7.613, 10.154], [5.67, 6.452, 8.662], [8.154, 8.904, 4.039], [10.714, 4.913, 12.72], [9.568, 2.075, 8.987], [4.891, 2.741, 6.868], [14.095, 2.72, 13.44], [12.644, 5.775, 1.109], [10.178, 1.166, 12.229], [5.293, 13.811, 12.928], [11.992, 8.194, 3.694], [12.352, 13.746, 14.465], [4.576, 12.063, 9.64], [13.398, 4.786, 5.007]]}}, "structure_relaxed_by_dft": {"cubic_cell_side_angstrom": 14.485, "positions_angstrom": {"As": [[3.526, 8.733, 6.465], [8.508, 1.256, 3.082], [6.116, 7.471, 3.756], [13.108, 2.756, 8.11], [13.294, 13.722, 3.721], [3.937, 0.827, 8.002], [2.301, 7.607, 0.638], [0.453, 2.891, 4.823], [7.674, 4.257, 4.043], [8.943, 12.266, 3.852], [8.157, 9.053, 0.14], [10.637, 6.672, 0.158]], "Ge": [[11.67, 10.503, 3.709], [3.97, 14.079, 0.418], [10.411, 0.671, 0.081], [9.83, 7.397, 4.572], [0.448, 6.26, 5.988], [1.003, 4.575, 13.163], [13.503, 8.298, 9.148], [2.63, 12.806, 10.73], [0.866, 0.593, 9.577], [6.849, 1.669, 6.206], [10.266, 13.428, 11.479], [10.647, 8.583, 8.156], [12.173, 3.938, 14.27], [3.923, 11.789, 7.385], [0.802, 8.047, 12.375], [9.015, 11.938, 9.021]], "Se": [[8.064, 12.59, 11.086], [5.263, 3.304, 0.332], [2.455, 4.033, 4.174], [1.975, 10.46, 7.15], [10.316, 11.16, 5.536], [11.588, 8.704, 13.762], [3.118, 3.99, 12.203], [1.507, 5.261, 0.896], [0.557, 8.349, 4.784], [1.017, 0.014, 3.017], [11.131, 12.973, 9.28], [3.784, 13.792, 6.121], [3.493, 6.556, 9.488], [10.001, 14.366, 4.349], [11.913, 1.342, 6.501], [2.481, 0.612, 11.327], [10.27, 11.374, 2.027], [0.04, 6.306, 8.352], [14.156, 6.036, 11.862], [5.214, 10.806, 1.064], [9.521, 9.049, 12.616], [0.781, 12.72, 9.22], [1.706, 1.856, 7.778], [6.393, 7.663, 13.684], [6.419, 0.544, 4.144], [7.047, 11.13, 14.066], [6.499, 5.807, 5.446], [1.9, 12.935, 14.412], [2.774, 11.517, 12.748], [12.615, 9.769, 7.487], [10.126, 6.694, 6.817], [7.664, 12.688, 7.196], [8.05, 3.436, 10.337], [0.363, 9.592, 10.646], [13.896, 11.377, 3.772], [3.419, 1.869, 0.949], [2.791, 4.338, 9.919], [11.083, 3.871, 8.712], [8.58, 9.659, 8.509], [7.186, 6.615, 10.462], [13.199, 1.38, 10.081], [5.413, 10.268, 6.35], [6.59, 1.279, 12.991], [0.072, 2.117, 2.561], [6.766, 6.188, 1.808], [5.078, 12.848, 2.192], [11.239, 12.099, 13.219], [9.769, 5.322, 3.421], [13.304, 13.939, 6.166], [7.063, 0.262, 8.151], [0.273, 8.829, 0.072], [6.517, 8.625, 11.501], [4.543, 5.384, 1.406], [3.108, 7.713, 12.87], [2.571, 5.202, 6.204], [6.089, 2.373, 10.833], [2.795, 8.454, 4.145], [8.656, 3.167, 6.008], [8.348, 14.331, 1.07], [10.981, 2.573, 1.34], [11.45, 7.641, 10.172], [5.673, 6.486, 8.672], [8.034, 8.881, 4.078], [10.633, 5.012, 12.833], [9.532, 2.03, 8.935], [4.903, 2.784, 6.964], [14.03, 2.704, 13.435], [12.634, 5.775, 1.193], [10.139, 1.188, 12.24], [5.315, 13.795, 12.917], [11.903, 8.141, 3.617], [12.332, 13.751, 14.482], [4.639, 12.095, 9.642], [13.395, 4.785, 4.927]]}}, "run_times": ["melt and quench on a learned NEP in LAMMPS, and an anneal on PET-MAD-S 1.6, 6 runs (97 to 102 atoms): 992 to 1,081 s each on 4 vCPUs (AMD EPYC).", "r²SCAN+rVV10 relaxation in VASP, 6 runs (97 to 102 atoms): 356 to 1,862 s each on 16 vCPUs (AMD EPYC, Intel Xeon).", "r²SCAN response to a field in VASP, 4 runs (97 to 102 atoms): 925 to 2,216 s each on 16 vCPUs (AMD EPYC, Intel Xeon).", "r²SCAN+rVV10 force constants in VASP, 4 runs (97 to 102 atoms): 570 to 854 s each on 16 vCPUs (AMD EPYC, Intel Xeon).", "r²SCAN+rVV10 elastic constants in VASP, 6 runs (97 to 102 atoms): 662 to 1,036 s each on 16 vCPUs (AMD EPYC, Intel Xeon).", "HSE06 levels in VASP, 4 runs (97 to 102 atoms): 138 to 190 s each on 16 vCPUs (AMD EPYC, Intel Xeon).", "r²SCAN optical spectrum in VASP, 4 runs (97 to 102 atoms): 364 to 664 s each on 16 vCPUs (AMD EPYC, Intel Xeon)."]}